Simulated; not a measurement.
{"formula": "Sc6NS5", "space_group": "C2/m", "property": "relaxed structure and formation energy", "method": {"name": "r²SCAN", "program": "dft", "known_error": "On compounds other than oxides and halides in our tests, it missed measured formation enthalpies by 0.06 eV per atom and volumes by 1.6% on average. Its competing phases and elements may have used any of our builds. Put on one zero, their energies agreed within 0.13 meV per atom in nine of ten, but about one magnetic run in fifty ended in another state."}, "notes": ["A learned potential took the relaxation's first steps, and DFT finished it. No distortion of lower symmetry was looked for, except any that an order of spins or orbitals brings, so the crystal may be unstable against one.", "The hull is built from a list of measured and predicted phases of these elements, in the same method. Most of those were relaxed by a learned potential and then loosely by DFT, which in a few left the potential's cell as it was.", "In our tests the cohesive energies of 22 transition metals missed by 0.4 eV per atom on average, and a compound carries its elements' errors in proportion.", "The states at the Fermi level are averaged over about 0.1 eV.", "A label such as Sc1 counts that element's sites, in the structure's order.", "The formation energy is relative to hcp Sc (ferromagnetic in r²SCAN, unlike the real metal; the moments lower that metal by about 40 meV per Sc atom), N₂ molecules and orthorhombic S₈.", "Our list of phases has no other structure of this formula, so none was compared."], "structure": {"cell": {"a": 6.263, "b": 10.847, "c": 6.259, "beta": 109.44}, "sites": [["Sc", "4i", 0.2235, 0, 0.7746], ["Sc", "8j", 0.2235, 0.149, 0.2233], ["N", "2a", 0, 0, 0], ["S", "2d", 0, 0.5, 0.5], ["S", "4g", 0, 0.3336, 0], ["S", "4h", 0, 0.1714, 0.5]], "relaxed_in": "r²SCAN", "before_relaxation": {"source": "a calculated one from the Alexandria database", "space_group": "C2/m", "cell": {"a": 6.268, "b": 10.89, "c": 6.279, "beta": 109.4}, "sites": [["Sc", "4i", 0.2244, 0, 0.7739], ["Sc", "8j", 0.2231, 0.1485, 0.2227], ["N", "2a", 0, 0, 0], ["S", "2d", 0, 0.5, 0.5], ["S", "4g", 0, 0.3333, 0], ["S", "4h", 0, 0.1717, 0.5]]}}, "values": {"formation_energy_eV_per_atom": -2.08, "energy_above_hull_meV_per_atom": 52, "cohesive_energy_eV_per_atom": 5.72, "band_gap_eV": 0.0, "states_at_fermi_level_per_eV_per_atom": 0.45, "unenhanced_sommerfeld_coefficient_mJ_per_K2_per_mol_of_atoms": 1.06, "density_g_per_cm3": 3.68, "volume_Å3_per_atom": 16.71, "magnetic_order": "none", "dimensions_of_bonding": 3, "is_polar": false, "nearest_neighbours_Å": {"Sc–N": 2.29, "Sc–S": 2.57}, "neighbours": {"Sc1": "1 N at 2.29 Å, 5 S (2 at 2.57, 2 at 2.60 and 1 at 2.82 Å) and 6 Sc (4 at 3.24, 1 at 3.64 and 1 at 3.67 Å) [ScNS₅ octahedron, angles 84 to 96°]", "Sc2": "1 N at 2.29 Å, 5 S (3 at 2.57, 1 at 2.58 and 1 at 2.79 Å) and 5 Sc (2 at 3.23, 2 at 3.24 and 1 at 3.65 Å) [ScNS₅ octahedron, angles 83 to 97°]", "N": "6 Sc at 2.29 Å", "S1": "6 Sc (4 at 2.57 and 2 at 2.82 Å)", "S2": "6 Sc at 2.57 Å", "S3": "6 Sc (2 at 2.58, 2 at 2.60 and 2 at 2.79 Å)"}, "lowest_mixture_of_other_formulas": [{"formula": "ScS", "space_group": "P6_3/mmc", "share_of_atoms": 0.833, "formation_energy_eV_per_atom": -2.123, "structure_is_by_analogy": true}, {"formula": "ScN", "space_group": "Fm-3m", "share_of_atoms": 0.167, "formation_energy_eV_per_atom": -2.18, "structure_is_from": "the Materials Project"}], "energy_above_that_mixture_meV_per_atom": 52}, "notes_on_the_results": {"notes": ["Through its 1 N and 5 S, each Sc shares edges with 12 Sc, and corners with 6 Sc (Sc–N/S–Sc 169 to 180°).", "No lower state came from starting with parallel spins."]}, "run_times": {"relaxation_and_ground_state": ["The learned potential PET-MAD, first guess at the structure, which DFT may not use (12 atoms): 10 s on 4 vCPUs (AMD EPYC).", "r²SCAN single point, 2 runs (12 atoms): 15 s (192 k-points, light settings) and 22 s (60 k-points, spin-polarised) on 4 vCPUs (AMD EPYC).", "r²SCAN single point, 3 runs (12 atoms): from 8 s (192 k-points, spin-polarised, light settings) to 11 s (8×8×8 k-mesh) on 16 vCPUs (AMD EPYC), summing to 30 s.", "r²SCAN relaxation, 2 runs (12 atoms): 13 s (192 k-points, 5 steps) and 17 s (8×8×8 k-mesh, 3 steps) on 16 vCPUs (AMD EPYC).", "r²SCAN single point with band energies (12 atoms, 240 k-points, bands at 306 k-points): 16 s on 16 vCPUs (AMD EPYC).", "Together these used 23 vCPU-minutes."]}}